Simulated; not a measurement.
{"formula": "K2AgCuBr5", "space_group": "Cmc2_1", "property": "altermagnetism and spin splitting", "method": {"name": "r²SCAN+U+rVV10 (U = 3 eV on Cu)", "program": "dft", "known_error": "Its classing of a given order agreed with a second analysis for all 137 antiferromagnets in our tests, so it is as sure as the calculated order and structure."}, "notes": ["These values belong to the calculated collinear order, which may well not be the real one, and another order would have others.", "The remaining notes are on the crystal's structure and ground state.", "r²SCAN+U+rVV10 can choose the wrong magnetic order, or give one to a crystal that really has none."], "caution": "The crystal's structure or ground state is in some doubt; see the notes after the results.", "structure": {"cell": {"a": 4.195, "b": 19.016, "c": 12.798}, "sites": [["K", "4a", 0, 0.1244, 0], ["K", "4a", 0, 0.1216, 0.3674], ["Ag", "4a", 0, 0.2107, 0.7031], ["Cu", "4a", 0, 0.4372, 0.1015], ["Br", "4a", 0, 0.0423, 0.6879], ["Br", "4a", 0, 0.295, 0.3409], ["Br", "4a", 0, 0.3086, 0.0567], ["Br", "4a", 0, 0.3554, 0.6843], ["Br", "4a", 0, 0.5005, 0.9402]], "relaxed_in": "r²SCAN+U+rVV10 (U = 3 eV on Cu)", "starting_structure": "a calculated one from the Alexandria database"}, "values": {"is_altermagnet": false, "largest_spin_moment_within_a_sphere_μB": 0.3, "best_other_order_less_best_altermagnet_meV_per_magnetic_atom": -4.3}, "ground_state": {"method": "r²SCAN+U+rVV10", "program": "dft", "energy_above_hull_meV_per_atom": 33, "magnetic_order": "antiferromagnetic"}, "notes_on_the_results": {"notes": ["In the calculated order, spins are parallel out to 4.20 Å, and opposed in all of the Cu–Cu pairs at 6.83 Å and in all at 8.02 Å. The real crystal's pattern can be another.", "It isn't an altermagnet, since a translation takes one spin's atoms to the other's, which makes the two spins' bands the same at every k-point. Of the orders that were searched, the best altermagnet lies 4.3 meV per Cu higher. That compares the best order of each sort on the structure and k-points of the search's rougher runs, and so leaves out what each gains by relaxing. The two oppose about the same shares of the near pairs of spins, so a list of orders by those shares may show them as one.", "The remaining notes are on the crystal's structure and ground state.", "The crystal's relaxation moved far from the starting structure.", "The crystal comes out as a metal with its U, which suits insulators: a U favours moments, and an order of charges or orbitals that would open a gap can be missed."]}}